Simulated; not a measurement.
{"material": "amorphous Sb₅₀Se₅₀", "family": "selector and phase-change alloys", "design": {"base": "Se", "second": "Sb", "second_percent": 50, "third": null, "third_percent": 0, "fourth": null, "fourth_percent": 0}, "nominal_atomic_percent": {"Sb": 50.0, "Se": 50.0}, "method": "One cell of this glass, which learned potentials quenched from the melt and DFT then relaxed. One cell's values scatter about the glass's. The melts were cooled under a load, which was chosen to bring six trial glasses near their measured densities. So fast a quench leaves more disorder than a real glass has, and the composition may really crystallise or unmix. VASP then calculated the cells in r²SCAN+rVV10 at one k-point, without spin. A cell counts as relaxed if no force is over 0.15 eV/Å. A learned potential proposes how the ions follow a strain or a field, and directions in which it slides are pinned. That can leave one cell's modulus a fifth too high. The moduli are Voigt's averages, an upper bound. Neighbours are counted within 0.4 Å of the sum of their covalent radii but not across four-membered rings, and their means are over the atoms. The mean bond length averages each kind of bond's median. The formation energy is from the elements' crystals and molecules, whose runs had their own cutoff and k-meshes, with no correction. The electrons' responses are plain r²SCAN's. The spectrum is of independent electrons on a finer mesh, with the empty bands raised by HSE06's shift. Tauc's line is fitted where α is 100,000 to 400,000 per cm. The index is at 1550 nm, from that spectrum alone. The index leaves out the defects' absorption, below the Tauc gap or under 0.25 eV in r²SCAN. A nearly gapless cell's index can be a fifth from the others'.", "check_against_measurements": {"summary": "Against measurements on chalcogenide films and glasses, this method's mean error, and its root-mean-square error in a change, were: density 3% low and 4% (32 cases, and 1 with no value); Young's modulus 14% low and 20% (32 cases); index 7% high and 11% (18 cases); dielectric constant κ 4% high and 24% (8 cases, and 2 with no value); Tauc gap 22% low and 29% (27 cases). Over amorphous materials of all sorts, they were 1% high and 2% for 50 bond lengths, and 1% high and 13% for 53 coordination numbers. Between like materials the Tauc gap did no better than predicting no change. There were too few cases to judge dielectric constant κ. No formation energy or thermal conductivity was compared.", "properties": {"density": {"bar": "met", "least_change_taken_as_resolved": "10%"}, "Young's modulus": {"bar": "missed, with an error in a change of 20%, against a bar of 13% and 44% for predicting no change", "least_change_taken_as_resolved": "22%"}, "refractive index": {"bar": "missed, with an error in a change of 11%, against a bar of 3.5% and 22% for predicting no change", "least_change_taken_as_resolved": "13%"}, "mean bond length": {"bar": "missed, with an error in a change of 2.7% among films, against a bar of 2% and 22% for predicting no change", "least_change_taken_as_resolved": "4%"}, "mean coordination number": {"bar": "missed, with an error in a change of 13% (15% among films), against a bar of 10% and 69% for predicting no change", "least_change_taken_as_resolved": "17%"}}, "failed": {"Tauc gap, between like materials": "an error in a change of 29%, against a bar of 9% and 24% for predicting no change"}}, "atoms_in_the_cell": {"Sb": 50, "Se": 50}, "density_g_per_cm3": 5.376, "youngs_modulus_gpa": 20.793, "mean_coordination": 2.62, "mean_bond_length_angstrom": 2.701, "formation_energy_ev_per_atom": -0.126, "refractive_index": 3.92, "tauc_gap_ev": 0.857, "bulk_modulus_gpa": 17.021, "shear_modulus_gpa": 8.02, "hse06_gap_between_levels_at_gamma_ev": 1.012, "failures": ["It gave no response to a field. The electrons didn't reach self-consistency."], "structure_from_the_learned_potential": {"cubic_cell_side_angstrom": 14.35, "positions_angstrom": {"Sb": [[10.947, 5.094, 8.15], [10.06, 0.391, 7.457], [8.098, 2.281, 6.482], [9.698, 12.809, 0.28], [0.169, 13.858, 13.14], [7.036, 6.784, 13.338], [9.13, 3.294, 2.589], [0.721, 8.236, 7.861], [3.646, 5.716, 6.913], [11.791, 11.225, 6.199], [12.049, 2.879, 14.172], [8.17, 12.28, 2.715], [10.156, 10.183, 3.973], [1.054, 3.904, 9.661], [1.218, 10.946, 1.634], [1.457, 0.428, 2.479], [0.583, 3.658, 5.27], [11.577, 2.364, 8.891], [3.633, 2.854, 14.025], [4.938, 12.066, 9.656], [11.517, 3.655, 4.321], [12.763, 5.456, 2.464], [0.049, 8.68, 4.256], [6.059, 11.799, 5.27], [0.25, 4.838, 13.095], [3.568, 0.243, 9.182], [7.495, 13.228, 8.831], [6.473, 6.341, 9.028], [7.506, 0.207, 13.723], [8.282, 8.101, 4.995], [7.362, 8.877, 7.914], [3.202, 7.573, 14.233], [5.365, 3.597, 10.413], [0.528, 9.785, 11.952], [14.139, 13.707, 8.223], [10.158, 9.752, 10.23], [10.589, 13.384, 11.615], [5.543, 0.988, 3.531], [5.913, 3.183, 1.767], [8.36, 0.897, 4.022], [12.373, 10.299, 0.702], [4.725, 10.995, 0.162], [1.879, 6.317, 11.11], [2.008, 11.43, 6.125], [9.574, 4.081, 11.75], [4.007, 4.844, 3.106], [8.332, 10.778, 13.146], [8.963, 7.417, 1.14], [12.028, 6.949, 12.338], [7.252, 9.863, 1.309]], "Se": [[7.817, 6.243, 3.241], [8.66, 0.792, 11.297], [13.678, 13.723, 1.346], [13.386, 2.918, 2.074], [7.259, 4.144, 12.967], [6.065, 9.356, 4.284], [10.076, 1.542, 0.904], [1.24, 2.564, 12.501], [12.913, 8.207, 6.324], [5.98, 13.468, 1.731], [6.237, 5.334, 6.641], [10.637, 9.139, 13.568], [3.056, 0.409, 0.462], [6.132, 12.511, 12.632], [2.677, 12.528, 3.137], [13.887, 11.416, 4.643], [4.486, 9.194, 12.627], [0.92, 10.794, 8.443], [6.208, 0.668, 7.436], [3.134, 3.093, 4.974], [12.503, 0.723, 11.666], [7.466, 9.989, 10.233], [0.39, 5.222, 7.406], [1.754, 14.051, 6.553], [10.878, 12.128, 9.275], [10.744, 5.129, 0.211], [13.088, 11.644, 12.505], [3.505, 3.502, 8.466], [14.26, 8.542, 14.227], [13.893, 1.916, 7.804], [11.842, 8.529, 2.832], [4.707, 1.223, 11.401], [4.553, 10.921, 7.314], [9.627, 6.704, 11.351], [4.095, 5.302, 12.031], [9.869, 5.163, 5.827], [8.732, 4.052, 9.194], [3.162, 9.176, 2.017], [4.041, 7.463, 8.825], [2.194, 4.301, 1.292], [0.677, 5.868, 3.841], [11.574, 13.857, 5.538], [1.364, 13.743, 10.343], [2.313, 8.467, 5.764], [12.846, 4.629, 11.049], [5.337, 6.669, 1.013], [9.968, 8.553, 7.938], [2.077, 11.693, 13.644], [8.2, 11.743, 6.673], [13.006, 8.514, 10.373]]}}, "structure_relaxed_by_dft": {"cubic_cell_side_angstrom": 14.581, "positions_angstrom": {"Sb": [[10.992, 4.992, 8.298], [10.13, 0.36, 7.561], [8.107, 2.2, 6.58], [9.884, 13.102, 0.313], [0.221, 14.058, 13.268], [7.189, 6.918, 13.575], [9.358, 3.437, 2.687], [0.599, 8.421, 7.996], [3.833, 5.898, 7.096], [11.943, 11.439, 6.241], [12.172, 2.969, 14.422], [8.337, 12.516, 2.721], [10.415, 10.421, 3.925], [1.11, 3.916, 9.769], [1.318, 11.168, 1.539], [1.686, 0.414, 2.349], [0.788, 3.812, 5.365], [11.732, 2.281, 9.024], [3.793, 2.862, 14.25], [4.894, 12.272, 9.711], [11.676, 3.52, 4.489], [12.907, 5.399, 2.643], [14.578, 8.82, 4.343], [6.161, 12.129, 5.48], [0.268, 4.771, 13.207], [3.684, 0.312, 9.266], [7.547, 13.319, 8.976], [6.597, 6.36, 9.337], [7.642, 0.224, 13.966], [8.445, 8.484, 5.091], [7.467, 8.891, 8.173], [3.359, 7.835, 14.421], [5.399, 3.72, 10.682], [0.359, 9.925, 12.198], [14.388, 14.001, 8.391], [10.2, 9.979, 10.492], [10.802, 13.636, 11.877], [5.653, 1.038, 3.552], [5.967, 3.247, 1.806], [8.494, 0.999, 4.022], [12.553, 10.267, 0.795], [4.845, 11.328, 0.124], [1.856, 6.322, 11.271], [1.974, 11.595, 6.193], [9.668, 4.158, 11.961], [3.995, 4.913, 3.012], [8.549, 11.061, 13.391], [9.08, 7.685, 1.214], [12.179, 6.989, 12.514], [7.352, 10.127, 1.298]], "Se": [[7.996, 6.601, 3.391], [8.829, 0.762, 11.592], [14.081, 13.99, 1.294], [13.505, 2.899, 2.121], [7.39, 4.258, 13.269], [6.252, 9.735, 4.329], [10.192, 1.651, 0.961], [1.398, 2.587, 12.536], [13.059, 8.324, 6.385], [6.146, 13.723, 1.773], [6.42, 5.456, 6.895], [10.788, 9.287, 13.798], [3.185, 0.362, 0.261], [6.287, 12.715, 12.823], [2.785, 12.704, 3.086], [14.048, 11.53, 4.645], [4.781, 9.394, 12.901], [0.954, 10.981, 8.53], [6.257, 0.393, 7.37], [3.356, 3.317, 5.08], [12.751, 0.74, 11.893], [7.493, 10.07, 10.466], [0.62, 5.344, 7.487], [1.706, 14.205, 6.645], [10.97, 12.319, 9.52], [10.987, 5.26, 0.203], [13.263, 11.848, 12.836], [3.626, 3.631, 8.677], [14.44, 8.611, 14.462], [13.967, 1.926, 7.779], [11.97, 8.543, 2.913], [4.844, 1.172, 11.465], [4.574, 11.112, 7.377], [9.769, 6.753, 11.508], [4.095, 5.449, 12.238], [9.917, 4.959, 5.954], [8.804, 3.983, 9.407], [3.26, 9.375, 1.985], [4.222, 7.591, 9.051], [2.176, 4.205, 1.223], [0.671, 5.926, 3.827], [11.546, 14.023, 5.574], [1.417, 14.114, 10.453], [2.224, 8.575, 5.941], [13.066, 4.772, 11.152], [5.442, 6.744, 0.975], [10.083, 8.729, 8.185], [2.178, 11.842, 13.773], [8.242, 11.729, 6.951], [13.085, 8.743, 10.618]]}}, "run_times": ["melt and quench on a learned NEP in LAMMPS, and an anneal on PET-MAD-S 1.6, 6 runs (100 atoms): 675 to 1,226 s each on 4 vCPUs (AMD EPYC, Intel Xeon).", "r²SCAN+rVV10 relaxation in VASP, 5 runs (100 atoms): 433 to 1,209 s each on 16 vCPUs (AMD EPYC, Intel Xeon).", "r²SCAN response to a field in VASP, 2 runs (100 atoms): 1,464 to 2,997 s each on 16 vCPUs (AMD EPYC, Intel Xeon).", "r²SCAN+rVV10 force constants in VASP, 2 runs (100 atoms): 423 to 739 s each on 16 vCPUs (AMD EPYC, Intel Xeon).", "r²SCAN+rVV10 elastic constants in VASP, 5 runs (100 atoms): 713 to 1,429 s each on 16 vCPUs (AMD EPYC, Intel Xeon).", "HSE06 levels in VASP, 3 runs (100 atoms): 148 to 236 s each on 16 vCPUs (AMD EPYC, Intel Xeon).", "r²SCAN optical spectrum in VASP, 3 runs (100 atoms): 549 to 749 s each on 16 vCPUs (AMD EPYC, Intel Xeon).", "r²SCAN response to a field in VASP, with no result: 5,948 s on 16 vCPUs (AMD EPYC)."]}